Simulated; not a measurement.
{"formula": "HfTa2Mo3", "space_group": "P4/mmm", "property": "Bader charges", "method": {"name": "r²SCAN, with Bader's analysis of the density", "program": "our DFT code", "known_error": "In our tests on over 100 crystals, our DFT code's and VASP's mean charges of an element differed by 0.01 e in the median, and by about 0.3 e at most, in perchlorates, where our DFT code's match a calculation with all the electrons."}, "notes": ["Sites are numbered by element in the order of the structure's list, and are given only where an element's atoms differ by 0.05 e or more.", "A Bader charge is not an oxidation state: in a salt it's usually smaller, and in an alloy it also counts how the atoms share the space.", "Our own script averages the atoms' charges, and gives any maximum of the density on a bond between two like atoms of a non-metal or metalloid to those atoms.", "Electrons between the atoms, as in an electride, count as an atom's unless the density has a maximum there.", "The values leave out spin–orbit coupling."], "structure": {"cell": {"a": 3.234, "c": 9.824}, "sites": [["Hf", "1a", 0, 0, 0], ["Ta", "2g", 0, 0, 0.3354], ["Mo", "1d", 0.5, 0.5, 0.5], ["Mo", "2h", 0.5, 0.5, 0.1769]], "relaxed_in": "r²SCAN", "starting_structure": "a calculated one from the Alexandria database"}, "values": {"mean_charges_e": {"Hf": 1.06, "Ta": 0.54, "Mo": -0.72}, "charges_of_unlike_sites_e": {"Mo1": -0.52, "Mo2": -0.81}, "mean_basin_volumes_Å3": {"Hf": 14.6, "Ta": 15.7, "Mo": 18.9}}, "ground_state": {"method": "r²SCAN", "program": "our DFT code", "energy_above_hull_meV_per_atom": 67, "magnetic_order": "none"}, "run_times": {"this_property": ["Our DFT code, r²SCAN single point with Bader charges (6 atoms, 864 k-points): 30 s on 4 vCPUs (AMD EPYC)."]}}